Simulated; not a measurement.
{"defect": "one of the stack's own Si–Si bonds", "passivant": "2 H", "place": "0.7 Å into the Si₀.₅Ge₀.₅ from interface 2, relaxed Si₀.₅Ge₀.₅(001) under SiO₂", "stack": "SiO₂ on relaxed Si₀.₅Ge₀.₅(001)", "series": ["the passivants of one bond (at Si2–Si7, one of the stack's own Si–Si bonds) in a stack of SiO₂ on relaxed Si₀.₅Ge₀.₅(001), by the passivant"], "model": "The clean cell has 212 atoms and is 11.1 × 11.1 Å in the plane. It repeats 18 Å of Si₀.₅Ge₀.₅ and 12 Å of amorphous SiO₂, with no vacuum. In the plane the Si₀.₅Ge₀.₅ has r²SCAN's lattice constant (a = 5.550 Å). The alloy is ordered, but its atoms that bond to the film's anions are all Si, and those that bear H are Ge. Its band edges are those of a 16-atom cell, which in r²SCAN lay within 0.06 eV (about 10% of the gap) of the mean of six random 64-atom ones. The film is one small, fully bonded network of about 2.2 g/cm³, which stands in for the glass. The channel's atoms with one, two and three bonds to O number 5, 2 and 1 at interface 1, and 4, 3 and 2 at interface 2. The cell is one of 48 networks that were annealed by switching bonds under a model of springs, with four H atoms on chosen sorts of site. The learned potential PET-MAD relaxed the lowest, and r²SCAN chose among eight for a low energy, a clean gap, a small field in the channel and a usual density. The cell was aged until 47 anneals and pushes with PET-MAD proposed nothing that r²SCAN put 0.01 eV lower. r²SCAN then relaxed its atoms and its period. A real interface has many local structures, and this is only one.", "method": "Plane-wave PAW DFT in our DFT code, with waves that fade out about a cutoff of 510 eV and end at 561, the one k-point (¼, ¼, ¼) and 0.01 eV of Gaussian smearing. The meta-GGA r²SCAN and the screened hybrid HSE06 each relaxed all the atoms, at a fixed lattice. The learned potential PET-MAD, which knows no charge, relaxed 44 starts of the bare defect and 54 with the passivant, and proposed their forms. Rough neutral single points, and then the relaxed states' orbitals, suggested which charges could be stable with the Fermi level between about -1.6 and 2.5 eV on HSE06's scale below. No charge past ±4 was tried, nor past ±2 in a cell that differs from the clean one only by an O atom or an added H. r²SCAN relaxed the likeliest forms, and any that were built by rule, with the charge +2, +1 or 0 when bare and +2, +1 or 0 with the passivant. In each charge that the bare defect or the passivated one held, it also relaxed any new form among the lowest two that another learned potential found from those forms and 32 or more distortions. For the bare and the passivated defect that search had two rounds, whose starts and forms are counted together, repeats included. The second had more and other distortions, and handed up to twice as many forms to r²SCAN. HSE06 relaxed the lowest of them, and further starts. Each charge's lowest state was then solved again with a free spin and a search for lower electronic states. A charge counts only if it stays at the defect, and its periodic images are removed by this study's own solution of Komsa and Pasquarello's model for layered dielectrics. The single points are only of the charges that HSE06 holds. So small a cell can't show a shallow level. A layer's band edges are calculated apart, in the same functional on a k-mesh, and lined up by the potential at its inner atoms. They are the bulk material's, and lack a thin layer's confinement, though a monolayer's are those of the lone sheet. A crystal's have r²SCAN's shift from spin–orbit coupling, which nothing else has, and a glass's lie in the tails of its bands. No energy has vibrations or temperature.", "known_errors": "Against 10 measured activation energies of H₂'s reaction with dangling bonds and of the H's loss, with zero-point terms, HSE06 was 0.35 eV off on average (16% of their size). That missed our marks, but beat predicting no change between like cases. The others' mean misses were: HISS 0.36 eV (17%), r²SCAN 0.39 eV (18%). At the Si and Ge of a channel, its barriers counted from H₂ in the gas were on average 0.33 eV too low (21%), and its energies to free an H atom 0.48 eV too high (18%). Some of the measured barriers count from H₂ dissolved in the oxide, which could move that first error by 0.1 eV (6%) either way. Those are all in Si, SiGe, SiC or SiO₂, and no other material's, passivant's or step's energy was checked. r²SCAN's anharmonic X–H stretches were on average 2.6% from 12 measured ones, some of them on free surfaces. That failed our check, as it did no better between like cases than predicting no change. Against 10 measured levels of dangling bonds at Si and SiC under SiO₂, HSE06 was 0.58 eV off on average (28% of the gap). That failed our check, as it did no better between like cases than predicting no change. On Si its +1/0 levels were on average 0.31 eV too low (28%), and its 0/−1 levels 0.13 eV too high (12%). On SiC those of a C adatom over a second-layer C, which may not be the measured centre, were 2.01 eV too high (62%). Against 46 measured levels of main-group defects in bulk crystals, placed in the middle of such stacks' channels, HSE06 gave a value for 43, and was 0.13 eV off on average (7% of the gap). That missed our marks, but beat predicting no change between like cases. Against 24 measured levels of transition metals placed likewise, HSE06 was 0.18 eV off on average (13% of the gap). That passed our check. Against 9 measured levels in insulators, which are less surely assigned, HSE06 gave a value for 7, and was 0.54 eV off on average (8% of the insulator's calculated gap), mostly too low. That missed our marks, but beat predicting no change between like cases. Against 36 measured valence offsets at insulators, HSE06 was 0.73 eV off on average (36% of their size), mostly too low. That missed our marks, but beat predicting no change between like cases. HSE06's isotropic hyperfine couplings were a median of 22% from 9 measured ones. That missed our marks, but beat predicting no change between like cases. This stack's HSE06 barrier for electrons from Si₀.₅Ge₀.₅ into amorphous SiO₂, as a mean over its interfaces, is 0.82 eV (27%) under one laboratory's measurement. A 4×4 k-mesh moved r²SCAN's formation energies of seven defects by up to 0.03 eV (about 1%) in a stack on Si that is 12 Å wide, and a Si vacancy's by 0.18 eV (about 5%) in one of 11 Å. The search for forms had one round unless the method says two, and it can miss a lower one, above all in a glass. After one round, a harder search put some charge over 0.1 eV lower in r²SCAN in 18 of 70 random defects, by 0.55 eV on average (19% of those formation energies) and up to 1.3. After two, a third round did so in 8 of 50 others, by 0.47 eV on average (23% of those formation energies) and up to 1.0. A state with fewer than two unpaired electrons had our DFT code's light search for lower electronic states, and its standard one lowered none of 180 such states. In 139 defects, VASP's r²SCAN levels on the same structures differed by 0.02 eV on average (0.8% of the first layer's HSE06 gap). In 73 cases drawn at random, a wider search from another seed found a passivated form over 0.1 eV lower in r²SCAN for 21, by up to 3.44 eV (74% of its binding energy). In 69 cases, VASP's r²SCAN binding energy on the same structures differed by 0.03 eV on average (0.5%).", "notes": ["In HSE06's charge +2 the passivant has left the defect's own atoms, and bonds to O168 and O180.", "The lone interstitial: In HSE06's charge +1 it brings the new bonds Si53–H213 and Si62–H213. In HSE06's charge −1 it brings the new bond Si53–H213.", "Bare: Other charges were tried only in r²SCAN, which gave none that HSE06 took up. This cell can't show a shallow level.", "With the passivant: At a level outside the gap of Si₀.₅Ge₀.₅, one of the two charges would in time give its carrier to those bands. It stays at the defect here, since this thin cell's gap is wider or its own atoms hold it."], "conventions": "Edges, levels and orbitals count from each functional's own valence edge of Si₀.₅Ge₀.₅, where that layer comes nearest to the bare defect, though a lone interstitial inside that layer counts from the edge at its own place. A built-in field makes that edge vary with depth, which moves any energy that changes the charge. A binding energy is what it takes to remove the passivant, and a reaction energy is negative where passivation gives energy off. An energy at an edge or at mid-gap has the Fermi level there in Si₀.₅Ge₀.₅, and each defect in its lowest held charge. Atoms keep their numbers in the clean stack, added ones follow those, and z runs across the layers. Each near atom is at its periodic image nearest the defect, so a bond may cross the cell's edge. An IAO charge is an atom's charge in our DFT code's intrinsic atomic orbitals.", "band_edges_eV": {"HSE06": {"Si₀.₅Ge₀.₅": {"valence": 0.0, "conduction": 0.93}, "amorphous SiO₂": {"valence": -4.26, "conduction": 3.21}}, "HISS": {"Si₀.₅Ge₀.₅": {"valence": 0.0, "conduction": 1.18}, "amorphous SiO₂": {"valence": -4.79, "conduction": 3.76}}, "TASK": {"Si₀.₅Ge₀.₅": {"valence": 0.0, "conduction": 0.9}, "amorphous SiO₂": {"valence": -4.02, "conduction": 4.48}}, "r²SCAN": {"Si₀.₅Ge₀.₅": {"valence": 0.0, "conduction": 0.6}, "amorphous SiO₂": {"valence": -3.64, "conduction": 2.73}}, "G₀W₀ from HSE06, in the bulk crystal, on HSE06's scale, with no like correction to the defect's levels": {"known_error": "G₀W₀'s edges aren't shown to be better than the hybrids'. It has no vertex terms or vibrations, its gap of Si is 1.41 eV, or 26% over the 1.12 measured at room temperature, and a start from r²SCAN made seven crystals' gaps 6 to 15% narrower.", "Si₀.₅Ge₀.₅": {"valence": -0.55, "conduction": 0.62}}}, "binding_energy_eV": {"against 2 free H atoms": {"with both in charge 0": {"HSE06": 4.54, "HISS": 4.7, "r²SCAN": 4.76}, "at the valence edge": {"HSE06": 4.54, "HISS": 4.7, "r²SCAN": 4.76}, "at mid-gap": {"HSE06": 4.54, "HISS": 4.7, "r²SCAN": 4.76}, "at the conduction edge": {"HSE06": 4.54, "HISS": 4.7, "r²SCAN": 4.76}}, "against 2 separate atoms of interstitial H, as found at one place 8.6 Å into the Si₀.₅Ge₀.₅": {"at the valence edge, where HSE06 gives that the charge +1": {"HSE06": 2.24, "r²SCAN": 2.62}, "at mid-gap, where HSE06 gives that the charge −1": {"HSE06": 2.79, "r²SCAN": 2.74}, "at the conduction edge, where HSE06 gives that the charge −1": {"HSE06": 1.86, "r²SCAN": 2.14}}}, "reaction_energy_at_mid-gap_eV": {"exchanging atoms with H₂ molecules": {"HSE06": -0.01, "HISS": -0.18, "r²SCAN": -0.09}}, "effect on the gap of Si₀.₅Ge₀.₅": {"bare, it is neutral across the gap; with the passivant, it is neutral across the gap": ["HSE06", "HISS", "TASK", "r²SCAN"]}, "lowest_held_charges_as_the_Fermi_level_rises_through_that_gap": {"bare": {"HSE06": ["0"], "HISS": ["0"], "TASK": ["0"], "r²SCAN": ["0"]}, "passivated": {"HSE06": ["0"], "HISS": ["0"], "TASK": ["0"], "r²SCAN": ["0"]}}, "charge_transition_levels_eV": {"bare": "No deep level was found.", "passivated": {"+2/+1, which are never the lowest together in HSE06": {"HSE06": -0.13, "HISS": -0.14, "TASK": -0.65, "r²SCAN": -0.49}, "+2/0": {"HSE06": -1.23, "HISS": -1.22, "TASK": -1.9, "r²SCAN": -1.54}, "+1/0, which are never the lowest together in HSE06": {"HSE06": -2.32, "HISS": -2.3, "TASK": -3.14, "r²SCAN": -2.58}}}, "agreement_of_the_functionals": {"spread_of_the_binding_energy_at_mid-gap": "0.22 eV, or 5% of HSE06's binding energy", "all_give_the_reaction_with_the_elements_one_sign": true}, "bare_at_mid-gap_in_HSE06": [{"charge": "0", "net_spin_moment_mu_B": 0, "atoms": [{"atom": "Si2", "bonds_angstrom": {"O168": 1.658, "Si12": 2.384, "Ge13": 2.402, "Si7": 2.441}, "bond_angles_degrees": [99.6, 109.8, 110.7, 110.9, 111.4, 113.6], "iao_charge": 0.56, "iao_charge_in_the_clean_stack": 0.56}, {"atom": "Si7", "bonds_angstrom": {"O180": 1.681, "Si16": 2.325, "Si15": 2.349, "Si2": 2.441}, "bond_angles_degrees": [100.5, 105.7, 106.1, 107.1, 111.7, 125.4], "iao_charge": 0.49, "iao_charge_in_the_clean_stack": 0.49}], "distances_across_the_defect_angstrom": {"Si2–Si7": 2.44}, "largest_move_of_a_host_atom_angstrom": {"within 5 Å": 0.0, "beyond": 0.0}, "included_correction_for_periodic_images_eV": 0.0}], "passivated_in_HSE06": [{"charge": "+2", "net_spin_moment_mu_B": 0, "atoms": [{"atom": "H213", "bonds_angstrom": {"O168": 0.976}, "iao_charge": 0.44}, {"atom": "H214", "bonds_angstrom": {"O180": 0.99}, "iao_charge": 0.42}, {"atom": "Si2", "bonds_angstrom": {"O168": 1.867, "Si12": 2.379, "Ge13": 2.395, "Si7": 2.461}, "bond_angles_degrees": [100.7, 108.3, 109.0, 110.5, 112.3, 115.9], "iao_charge": 0.42, "iao_charge_in_the_clean_stack": 0.56}, {"atom": "Si7", "bonds_angstrom": {"O180": 1.906, "Si16": 2.315, "Si15": 2.342, "Si2": 2.461}, "bond_angles_degrees": [100.8, 104.5, 106.8, 109.5, 111.0, 123.8], "iao_charge": 0.34, "iao_charge_in_the_clean_stack": 0.49}], "distances_across_the_defect_angstrom": {"Si2–Si7": 2.46}, "new_bonds_angstrom": {"O168–H213": 0.98, "O180–H214": 0.99}, "largest_move_of_a_host_atom_angstrom": {"within 5 Å": 0.23, "beyond": 0.17}, "localised_orbitals": [{"eV": 0.3, "spin": "both", "filling": 0.0, "share_on_the_near_atoms": 0.56, "largest_shares": {"Si7": 0.17, "Si2": 0.15, "Si28": 0.05, "Ge20": 0.04}}], "included_correction_for_periodic_images_eV": 0.35}, {"charge": "+1", "net_spin_moment_mu_B": 1, "atoms": [{"atom": "H213", "bonds_angstrom": {"Si7": 1.475}, "iao_charge": -0.13}, {"atom": "H214", "bonds_angstrom": {"O168": 0.994}, "iao_charge": 0.42}, {"atom": "Si2", "bonds_angstrom": {"O168": 1.855, "Si12": 2.342, "Ge13": 2.372}, "bond_angles_degrees": [114.7, 116.3, 121.7], "iao_charge": 0.39, "iao_charge_in_the_clean_stack": 0.56}, {"atom": "Si7", "bonds_angstrom": {"H213": 1.475, "O180": 1.666, "Si16": 2.274, "Si15": 2.339}, "bond_angles_degrees": [99.6, 104.3, 105.9, 106.2, 112.5, 125.6], "iao_charge": 0.65, "iao_charge_in_the_clean_stack": 0.49}], "distances_across_the_defect_angstrom": {"Si2–Si7": 4.67}, "new_bonds_angstrom": {"Si7–H213": 1.47, "O168–H214": 0.99}, "broken_bonds_angstrom": {"Si2–Si7": 4.67}, "largest_move_of_a_host_atom_angstrom": {"within 5 Å": 1.13, "beyond": 0.13}, "hirshfeld_spins": {"Si2": 0.55}, "hyperfine_couplings_MHz": [{"atom": "Si2", "isotope": "Si-29", "isotropic": -356.6, "principal_values": [-505.1, -284.9, -280.0]}, {"atom": "Si21", "isotope": "Si-29", "isotropic": -36.0, "principal_values": [-46.7, -30.9, -30.5]}, {"atom": "O168", "isotope": "O-17", "isotropic": -16.8, "principal_values": [-23.5, -13.8, -13.2]}, {"atom": "Si12", "isotope": "Si-29", "isotropic": -15.2, "principal_values": [-22.4, -13.0, -10.2]}], "localised_orbitals": [{"eV": -1.22, "spin": "up", "filling": 1.0, "share_on_the_near_atoms": 0.39, "largest_shares": {"Si2": 0.25, "Si12": 0.04, "Ge20": 0.04}}, {"eV": 0.44, "spin": "down", "filling": 0.0, "share_on_the_near_atoms": 0.61, "largest_shares": {"Si2": 0.4, "Si12": 0.06}}], "included_correction_for_periodic_images_eV": 0.09}, {"charge": "0", "net_spin_moment_mu_B": 0, "atoms": [{"atom": "H213", "bonds_angstrom": {"Si7": 1.478}, "iao_charge": -0.13}, {"atom": "H214", "bonds_angstrom": {"Si2": 1.494}, "iao_charge": -0.16}, {"atom": "Si2", "bonds_angstrom": {"H214": 1.494, "O168": 1.649, "Si12": 2.352, "Ge13": 2.398}, "bond_angles_degrees": [97.8, 102.4, 105.7, 113.7, 115.0, 118.7], "iao_charge": 0.7, "iao_charge_in_the_clean_stack": 0.56}, {"atom": "Si7", "bonds_angstrom": {"H213": 1.478, "O180": 1.66, "Si16": 2.279, "Si15": 2.345}, "bond_angles_degrees": [99.8, 102.9, 104.9, 105.4, 113.1, 127.3], "iao_charge": 0.65, "iao_charge_in_the_clean_stack": 0.49}], "distances_across_the_defect_angstrom": {"Si2–Si7": 3.9}, "new_bonds_angstrom": {"Si2–H214": 1.49, "Si7–H213": 1.48}, "broken_bonds_angstrom": {"Si2–Si7": 3.9}, "largest_move_of_a_host_atom_angstrom": {"within 5 Å": 1.13, "beyond": 0.15}, "included_correction_for_periodic_images_eV": 0.0, "near_atoms_angstrom": {"Si7": [1.04, 0.64, 0.07], "H214": [-1.08, -0.59, 0.0], "O180": [0.97, -0.13, -1.39], "Si15": [-0.63, 1.96, 1.07], "Si16": [1.86, -0.67, 1.75], "H213": [2.1, 1.66, -0.09], "Si2": [-2.06, -1.72, 0.02], "Si126": [1.39, -1.58, -2.0], "O111": [-1.19, 2.8, -0.23], "O161": [0.07, -2.24, -2.62], "Ge20": [-2.27, 0.8, 2.51], "O168": [-2.34, -2.09, -1.56], "Si6": [3.08, -1.9, 0.28], "Ge13": [-0.87, -3.42, 1.21], "Si138": [-1.47, -1.84, -2.9], "Si12": [-3.75, -0.64, 1.25], "O163": [3.93, -0.82, -0.57], "Ge24": [3.35, 0.86, 2.78], "O172": [3.63, 1.17, -2.28], "O207": [2.85, 3.49, -1.31], "Si136": [3.64, 2.76, -2.5], "Si8": [3.47, 3.97, 0.13], "Ge11": [4.73, 2.24, 1.26]}}], "hydrogen's_vibrations_in_r²SCAN": {"charge": "0", "stretches_with_only_that_bond's_atoms_moving_per_cm": [{"bond": "Si2–H214", "length_angstrom": 1.493, "with_H": {"harmonic": 2134, "anharmonic_fundamental": 2051}, "with_D": {"harmonic": 1535, "anharmonic_fundamental": 1493}}], "harmonic_modes_of_its_H_with_all_other_atoms_held_per_cm": [590, 637, 807, 818, 2104, 2239], "their_zero_point_energy_eV": {"H": 0.446, "D": 0.316}}, "higher_forms_with_the_passivant": {"charge +2": {"r²SCAN": [{"eV_higher": 0.04, "net_spin_moment_mu_B": 0, "new_bonds_angstrom": {"O111–H214": 0.97, "O180–H213": 0.99}}, {"eV_higher": 0.15, "net_spin_moment_mu_B": 0, "new_bonds_angstrom": {"O111–H213": 0.97, "O157–H214": 0.99}}, {"eV_higher": 0.48, "net_spin_moment_mu_B": 0, "new_bonds_angstrom": {"Si126–O163": 1.97, "O157–H213": 1.01, "O161–H214": 0.97}}]}, "charge +1": {"HSE06": [{"eV_higher": 0.05, "net_spin_moment_mu_B": 1, "new_bonds_angstrom": {"O168–H213": 0.97, "O180–H214": 0.97}, "broken_bonds_angstrom": {"Si7–O180": 2.71}}], "r²SCAN": [{"eV_higher": 0.14, "net_spin_moment_mu_B": 1, "new_bonds_angstrom": {"O168–H213": 0.98, "O180–H214": 0.97}, "broken_bonds_angstrom": {"Si7–O180": 2.77}}]}, "charge 0": {"r²SCAN": [{"eV_higher": 0.12, "net_spin_moment_mu_B": 0, "new_bonds_angstrom": {"Si2–H213": 1.48, "Si7–H214": 1.49}, "broken_bonds_angstrom": {"Si2–Si7": 3.88}}, {"eV_higher": 0.82, "net_spin_moment_mu_B": 0, "new_bonds_angstrom": {"Si7–H214": 1.48, "Si16–H213": 1.49}, "broken_bonds_angstrom": {"Si7–Si16": 3.51}}, {"eV_higher": 2.01, "net_spin_moment_mu_B": 0, "new_bonds_angstrom": {"Si7–H213": 1.48, "O168–H214": 0.97}, "broken_bonds_angstrom": {"Si2–Si7": 3.37}}, {"eV_higher": 2.37, "net_spin_moment_mu_B": 0, "new_bonds_angstrom": {"Si7–H213": 1.47, "O168–H214": 0.99}, "broken_bonds_angstrom": {"Si2–Si7": 5.08}}]}}, "run_times": ["r²SCAN relaxation in our DFT code, 32 runs (212 to 213 atoms): 49 to 911 s each on 16 vCPUs (AMD EPYC, AMD EPYC 9755, Intel Xeon, Intel Xeon 6975P-C).", "search of the defect's forms with the learned potential PET-MAD, 6 runs (212 to 214 atoms): 174 to 356 s each on 16 vCPUs (AMD EPYC, Intel Xeon).", "r²SCAN single point with a search for lower states in our DFT code, 5 runs (212 to 213 atoms): 140 to 261 s each on 16 vCPUs (AMD EPYC, Intel Xeon).", "r²SCAN rough single points on the proposed forms in our DFT code, 13 runs (212 to 214 atoms): 27 to 303 s each on 16 vCPUs (AMD EPYC, AMD EPYC 9755, Intel Xeon, Intel Xeon 6975P-C).", "relaxations with a learned potential, and not DFT, 12 runs (212 to 214 atoms): 3 to 11 s each on one shared H100.", "HSE06 relaxation in our DFT code, 8 runs (212 to 213 atoms): 324 to 1,561 s each on 16 vCPUs (AMD EPYC, Intel Xeon).", "HSE06 single point with a search for lower states in our DFT code, 7 runs (212 to 214 atoms): 34 to 38 s each on one H100.", "HSE06 single point with a search for lower states in our DFT code (212 atoms): 656 s on 32 vCPUs (Intel Xeon).", "HISS single point with a search for lower states in our DFT code (212 atoms): 631 s on 32 vCPUs (AMD EPYC).", "HISS single point with a search for lower states in our DFT code (212 atoms): 56 s on one H200.", "TASK single point with a search for lower states in our DFT code, 2 runs (212 atoms): 108 to 552 s each on 16 vCPUs (AMD EPYC, Intel Xeon).", "r²SCAN relaxation in our DFT code, 24 runs (213 to 214 atoms): 10 to 29 s each on one H100.", "r²SCAN single point with a search for lower states in our DFT code, 3 runs (214 atoms): 11 to 13 s each on one H100.", "HSE06 relaxation in our DFT code, 5 runs (214 atoms): 14 to 35 s each on one H100.", "HISS single point with a search for lower states in our DFT code, 3 runs (214 atoms): 48 to 49 s each on one H100.", "TASK single point with a search for lower states in our DFT code, 3 runs (214 atoms): 12 to 14 s each on one H100.", "r²SCAN displacements of hydrogen in our DFT code (214 atoms): 903 s on 16 vCPUs (AMD EPYC 9755)."]}